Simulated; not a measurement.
{"formula": "C2H4N8O2Rb2", "space_group": "P2_1/c", "property": "Seebeck coefficient against doping and temperature", "of": {"carriers": "holes"}, "method": {"name": "Boltzmann equation at a constant relaxation time, on HSE06's bands with spin–orbit coupling, as our own script fitted them to its levels and r²SCAN's", "program": "The DFT code and BoltzTraP2 26.3.1", "known_error": "In our only tests with gaps over 1 eV in r²SCAN, on three oxides and TiCoSb, whose gaps reach 2.2 eV, it fell short of all 14 measured coefficients, typically by a third. Our checks add no k-points between the lines that a note describes, so a value can occasionally be off by several times what they show, above all where many bands cross near an edge, as in a supercell."}, "notes": ["Each mass is that of one parabolic band with as many holes and the same conductivity or Seebeck coefficient.", "While one sign of carrier conducts, the coefficient depends on how the relaxation time changes with energy, and not on its length. The second set of values has scattering in proportion to the density of states, which in doped crystals missed measurements by more, nearly always falling short, and sometimes had the wrong sign.", "The highest power factor is sought among the dopings of 10¹⁷ to 10²¹ per cm³ that give the coefficient the carriers' own sign, and leave the Fermi level within 0.5 eV of the gap.", "Doping only moves the Fermi level in the static crystal's bands, which is crude at 10²¹ per cm³. Phonon drag and polarons are left out, and whether the crystal can be so doped or so heated isn't calculated.", "The remaining notes are on the crystal's structure and ground state.", "The gap in r²SCAN+rVV10 is typically 20 to 30% too narrow, by our tests."], "caution": "Some of these results are doubtful; see the notes after them.", "values": {"net_doping_per_cm3": [1e+18, 1e+19, 1e+20, 1e+21], "seebeck_coefficient_microvolt_per_K": {"300 K": [725, 527, 327, 117], "600 K": [754, 555, 356, 148], "900 K": [768, 570, 371, 164]}, "seebeck_coefficient_with_scattering_by_density_of_states_microvolt_per_K": {"300 K": [764, 565, 366, 151], "600 K": [788, 590, 390, 180], "900 K": [797, 598, 399, 189]}, "seebeck_coefficient_by_axis_microvolt_per_K": {"best conducting": {"300 K": [727, 528, 328, 117], "600 K": [755, 556, 357, 149], "900 K": [769, 570, 371, 164]}, "second": {"300 K": [null, null, null, null], "600 K": [null, null, null, null], "900 K": [null, null, null, null]}, "third": {"300 K": [null, null, null, null], "600 K": [null, null, null, null], "900 K": [null, null, null, null]}}, "conductivity_over_relaxation_time_1e18_per_ohm_m_s": {"300 K": [0.0058, 0.058, 0.58, 5.7], "600 K": [0.0055, 0.055, 0.55, 5.4], "900 K": [0.0052, 0.052, 0.52, 5.1]}, "conductivity_over_relaxation_time_by_axis_1e18_per_ohm_m_s": {"best conducting": {"300 K": [0.017, 0.17, 1.7, 17], "600 K": [0.016, 0.16, 1.6, 16], "900 K": [0.016, 0.16, 1.6, 15]}, "second": {"300 K": [null, null, null, null], "600 K": [null, null, null, null], "900 K": [null, null, null, null]}, "third": {"300 K": [null, null, null, null], "600 K": [null, null, null, null], "900 K": [null, null, null, null]}}, "fermi_level_below_the_valence_band_top_eV": {"300 K": [-0.17, -0.11, -0.05, 0.03], "600 K": [-0.37, -0.25, -0.13, 0.01], "900 K": [-0.58, -0.4, -0.22, -0.01]}, "conductivity_mass_in_electron_masses": {"300 K": [4.9, 4.9, 4.9, 5.0], "600 K": [5.1, 5.1, 5.1, 5.3], "900 K": [5.4, 5.4, 5.4, 5.6]}, "seebeck_mass_in_electron_masses": {"300 K": [6.0, 6.0, 5.9, 4.3], "600 K": [3.8, 3.8, 3.7, 3.0], "900 K": [2.8, 2.8, 2.8, 2.3]}, "highest_power_factor_over_relaxation_time_1e10_W_per_m_K2_s": {"300 K": 9.6, "600 K": 13, "900 K": 14}, "doping_at_that_power_factor_per_cm3": {"300 K": 5e+20, "600 K": 7e+20, "900 K": 7e+20}, "seebeck_coefficient_at_that_power_factor_microvolt_per_K": {"300 K": 186, "600 K": 188, "900 K": 193}, "gap_of_these_bands_eV": 5.34}, "structure": {"cell": {"a": 4.022, "b": 11.275, "c": 9.84, "beta": 92.63}, "sites": [["Rb", "4e", 0.2357, 0.0962, 0.1706], ["C", "4e", 0.0856, 0.5559, 0.994], ["O", "4e", 0.2731, 0.0903, 0.8703], ["N", "4e", 0.1039, 0.617, 0.8778], ["N", "4e", 0.2467, 0.6115, 0.0976], ["N", "4e", 0.2832, 0.7131, 0.9114], ["N", "4e", 0.3665, 0.7096, 0.042], ["H", "4e", 0.1515, 0.1059, 0.7832], ["H", "4e", 0.405, 0.1626, 0.8886]], "relaxed_in": "r²SCAN+rVV10", "starting_structure": "a calculated one from the Materials Cloud three-dimensional crystals database, as copied in the data set Massive Atomic Diversity"}, "ground_state": {"method": "r²SCAN+rVV10", "program": "dft", "energy_above_hull_meV_per_atom": 162, "magnetic_order": "none"}, "notes_on_the_results": {"notes": ["The bands are r²SCAN's, corrected by a fit to HSE06's own levels at 36 k-points. Near the edges the fit misses a point that is left out of it by about 1 meV, on average.", "The bands have a gap of 5.34 eV, against a gap of 4.44 eV in r²SCAN with spin–orbit coupling.", "Within 0.3 eV of their top, the valence bands have maxima at the zone-boundary point k = (0.5, 0, 0) (one valley) and at the zone-boundary point k = (0.5, 0, −0.5) (one valley). Here k is in the reciprocal axes of the conventional cell. Valleys with a barrier of under 15 meV between them count as one. Where two bands cross, the interpolation can make the crossing look like a valley.", "The sums count the calculated bands' states within 1.2 eV of the band edges, with BoltzTraP2's limit on the Fermi function's argument (fd._FD_XMAX) set to 60. For the second set, our script finds the mean squared velocity at each energy in bins of 0.005 meV, on up to eight randomly shifted k-meshes.", "BoltzTraP2 interpolated the bands from 531 k-points that symmetry leaves distinct, and misses further points near the edges by about 1 meV. The crystal's lattice planes lie up to 11.3 Å apart, so each k-point near a band edge was put on a line of 16 across the zone, at right angles to those planes. As a check, the sums were repeated with lines of half as many, and with a Fourier series that is smoother from one line to the next, each time with other random shifts. That changes the given tables of Seebeck coefficients and conductivities by 4% or less, with a coefficient's size taken as at least 86 μV/K and at most 500. The values along an axis are null wherever it conducts under 2% as well as the best, since the fit's errors of a few meV can exceed the bands' own dispersion along it.", "The values without an axis are for grains of all orientations side by side. In so low a symmetry the axes are the conductivity's principal ones, which are found anew at each doping and temperature. It can conduct under 5% as well along the second and along the third as it does at best, so the coefficient there is of little use."]}, "run_times": {"this_property": ["r²SCAN single point (36 atoms, 20 k-points): 16 s on 4 vCPUs (AMD EPYC).", "r²SCAN single point (36 atoms, 84 k-points): 13 s on 16 vCPUs (AMD EPYC).", "r²SCAN single point with band energies, 2 runs (36 atoms, 20 k-points): 11 s (bands at 15 k-points) and 21 s (bands at 67 k-points) on 16 vCPUs (AMD EPYC).", "r²SCAN+SOC single point with band energies, 5 runs (36 atoms, 20 k-points): from 48 s (bands at 20 k-points) to 1.9 min (bands at 56 k-points) on 16 vCPUs (Intel Xeon), summing to 5.7 min.", "Gaussian-process model of a hybrid's correction to the bands, 3 runs: 1 to 2 s each on 4 vCPUs (Intel Xeon), summing to 4 s.", "HSE06+SOC single point with band energies, 2 runs (36 atoms, 8 k-points, light settings): 2.1 min (bands at 12 k-points) and 4.9 min (bands at 18 k-points) on 32 vCPUs (Intel Xeon).", "r²SCAN+SOC single point with band energies, 5 runs (36 atoms, 20 k-points): from 97 s to 2.5 min (both of those: bands at 82 k-points) on 16 vCPUs (Intel Xeon), summing to 10 min.", "BoltzTraP2, band interpolation and Boltzmann transport, 3 runs (36 atoms, 8 bands): from 11 s (295 irreducible k-points) to 18 s (531 irreducible k-points) on 4 vCPUs (AMD EPYC), summing to 45 s.", "BoltzTraP2, band interpolation and search for valleys (36 atoms, 8 bands, 126 irreducible k-points): 2 s on 4 vCPUs (AMD EPYC).", "Together these used 8.3 vCPU-hours."]}}